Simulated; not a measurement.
{"formula": "CaFeRuB2", "space_group": "I-4m2", "property": "magnetocrystalline anisotropy and orbital moments", "method": {"name": "r²SCAN with spin–orbit coupling, in the projected form, by second variation, summed by tetrahedra", "program": "dft", "known_error": "On 20 ferromagnetic metals in our tests, given their measured structures and orders, it had the measured easy direction for 16 and the anisotropy constant within a factor of two for 10, but another order can reverse its sign. r²SCAN has no unique form for spins that can tilt. On 60 random magnets with small cells, in the DFT code but with smearing, older PAW data and coarser k-meshes, the spin–orbit part in its multicollinear form, which we trust less, differed from the projected form's by a median of 21%, and had the other sign for 6. In the projected form, second variation came within 10% of self-consistent runs for 56 of the 58 of those that had both."}, "notes": ["The anisotropy field is 2K/M, the magnetic hardness is √(K/μ₀M²), and the bound on the energy product is for a coercivity as large as that field.", "The anisotropy is for 0 K, and includes the dipolar energy. We haven't tested the orbital moments against measurements.", "The remaining notes are on the crystal's structure and ground state.", "r²SCAN puts the magnetic metals Cr, Fe and Co too low in energy beside many of their compounds, so one that has been made can seem unstable, most of all where that element is among its competing phases.", "r²SCAN can give a metal moments that are too large, or that the real one lacks, and can choose the wrong order."], "structure": {"cell": {"a": 3.772, "c": 10.093}, "sites": [["Ca", "2a", 0, 0, 0], ["Fe", "2c", 0, 0.5, 0.25], ["Ru", "2d", 0, 0.5, 0.75], ["B", "4e", 0, 0, 0.3294]], "relaxed_in": "r²SCAN", "starting_structure": "a calculated one from the Alexandria database"}, "values": {"anisotropy_constant_MJ_per_m3": 0.22, "anisotropy_energy_meV_per_magnetic_atom": 0.099, "easy_axis": "c", "direction_is_clear_of_the_k_point_error": true, "anisotropy_field_T": 1.7, "magnetic_hardness_parameter": 1.65, "bound_on_the_energy_product_kJ_per_m3": 20, "spin_magnetisation_T": 0.32, "orbital_moments_μB": {"spins along c": {"Fe": 0.025, "Ru": 0.009}, "spins along a": {"Fe": 0.049, "Ru": 0.014}}}, "ground_state": {"method": "r²SCAN", "program": "dft", "energy_above_hull_meV_per_atom": 58, "magnetic_order": "ferromagnetic"}, "notes_on_the_results": {"notes": ["Spin–orbit coupling is added to the collinear state by second variation. In r²SCAN the spin moments within atomic spheres are Fe 1.87, Ru 0.14, B −0.08 μB.", "The easy axis is c. Spins at right angles to it, along a, cost 0.099 meV per magnetic atom more, so K = 0.220 MJ/m³, to within about 0.006 from the k-points and how they are summed.", "In meV per magnetic atom, the energy along a less that along c is made of +0.112 from spin–orbit coupling in second variation with smearing, −0.005 from removing the smearing and −0.009 from the dipolar fields between the atoms (without a sample's shape). Half the change in each element's spin–orbit energy is Ca −0.003, Fe +0.105, Ru +0.006, B +0.000. That splits what two elements cause together equally between them, and would add up to the first part if second order were exact.", "Orbital moments are means over a site's atoms, projected on orthogonalised (Löwdin) atomic orbitals, in second variation, and positive where parallel to the atom's spin.", "The dipolar part is summed over the spin density of the run without spin–orbit coupling. It leaves out each atom's field on itself, taking an atom to be all the points that lie nearest to it. With touching spheres as the atoms, it would be −0.007 meV per magnetic atom, in place of −0.009.", "In its projected form, r²SCAN sees the spin density only along the direction that is being tested, so a tilt of the spins away from that direction has no exchange field.", "The finest k-mesh has 4,096 points. The directions' energies are summed on it by tetrahedra, which have no smearing but converge more slowly with the k-mesh. The density, the spin and orbital moments and the elements' shares have a Gaussian smearing of 0.1 eV. The PAW data and the cutoff, of 561 eV, are the defaults of the DFT code."]}, "run_times": {"this_property": ["r²SCAN single point (5 atoms, 512 k-points, spin-polarised): 18 s on 4 vCPUs (Intel Xeon).", "NumPy and SciPy, dipolar sum over the spin density: 3 s on 4 vCPUs (Intel Xeon).", "r²SCAN single point with force-theorem magnetic anisotropy, continued from the converged state, 2 runs (5 atoms, 512 k-points, spin-polarised): 41 s and 2.1 min (4,096-point k-mesh for the non-self-consistent bands) on 4 vCPUs (Intel Xeon).", "Together these used 12 vCPU-minutes."]}}